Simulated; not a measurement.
{"formula": "Ba2MgGa3", "space_group": "Cm", "property": "optical response and colour of a metal", "method": {"name": "r²SCAN", "program": "dft", "known_error": "In our tests on 21 metals, its reflectance near 633 nm missed the measured one by 4 percentage points in the median, but by 19 to 28 in copper, TiN and AuAl₂, and in an earlier test by 38 in VN."}, "notes": ["The spectrum is that of independent particles, without local fields or spin–orbit coupling. The free electrons' damping isn't calculated, but taken as 0.1 eV. The transitions between bands are smeared by 0.1 eV, and their lifetimes, which would smooth peaks and dips, are left out.", "A reflectance is a flat surface's at normal incidence, and the colour is that of its mirror reflection in daylight. They and ε are means over polarisations. The film is free-standing and has that mean ε, and the sunlight is AM1.5G. The sphere is far smaller than the wavelength, and a value for a range is a mean over photon energy.", "The lowest plasmon is taken as the first energy at which ε₁ rises through zero with an ε₂ under 2, or under 5 if that zero is sharp. The strongest peak of energy loss can lie far higher. Over 8 eV ε₁ often grazes zero, so the plasmon can be many eV wide, and another zero could have counted. Its energy hasn't been tested against measurement."], "structure": {"cell": {"a": 11.536, "b": 4.975, "c": 8.004, "beta": 133.67}, "sites": [["Ba", "2a", 0, 0, 0], ["Ba", "2a", 0.5015, 0, 0.3805], ["Mg", "2a", 0.6678, 0, 0.9426], ["Ga", "2a", 0.1823, 0, 0.7752], ["Ga", "2a", 0.3181, 0, 0.6072], ["Ga", "2a", 0.8363, 0, 0.4447]], "relaxed_in": "r²SCAN", "starting_structure": "a calculated one, made by putting other elements into a structure from the Materials Project or the Crystallography Open Database and relaxing it with the learned potential PET-OMat"}, "values": {"unscreened_plasma_energy_of_free_electrons_eV": 2.85, "least_unscreened_plasma_energy_over_polarisations_eV": 2.69, "polarisation_of_plasmon_and_onset": "none, as they are those of the mean ε", "lowest_plasmon_eV": 10.79, "interband_onset_eV": null, "reflectance_percent": {"450 nm": 59, "550 nm": 56, "633 nm": 53, "650 nm": 53}, "permittivity_at_633_nm": {"ε1": 5.1, "ε2": 23}, "interband_ε2": {"0.5 eV": 32, "0.75 eV": 17, "1 eV": 16, "1.25 eV": 23, "1.5 eV": 26, "2 eV": 24, "3 eV": 15, "5 eV": 3.9}, "colour_CIELAB": {"L*": 79, "a*": 0, "b*": -3, "C*": 3}, "sunlight_absorbed_by_an_opaque_piece_percent": 46, "daylight_through_a_10_nm_film_percent": 19, "width_of_hyperbolic_range_eV": 0.0, "absorption_of_a_small_sphere_in_water_um2_per_um3": {"400 to 700 nm": 13, "700 to 1350 nm": 4.2}, "mean_interband_ε2_from_800_to_2500_nm": 21}, "ground_state": {"method": "r²SCAN", "program": "dft", "energy_above_hull_meV_per_atom": 56, "magnetic_order": "none"}, "notes_on_the_results": {"notes": ["The free electrons' plasma energy is 2.85 eV (3.0 at 16° from a, 2.9 along b and 2.7 at 27° from c). The mean ε₁ first rises through zero at 0.68 eV, but with an ε₂ of 20 that is too damped to count as a plasmon. The lowest zero that is sharp, or has little loss, is the plasmon at 10.79 eV.", "Up to 8 eV, the mean ε₂ of the transitions between bands has a local peak of 26 at 1.6 eV. It is already over 1 at 0.3 eV, the lowest energy that is looked at, so no onset is given. A clear window, in which it stays under 1 just above the plasmon, is looked for only where the plasmon lies under 5 eV.", "At 633 nm, depending on the polarisation, the reflectance runs from 51 to 54%, a contrast of 3 points.", "The absorption of a small sphere of it in water has no strong, clear peak between 0.5 and 5 eV, but rises to 143 μm² per μm³ by 5 eV. The sphere's plasmon needs ε₁ near −3.5 and a small ε₂.", "From 2.17 eV to 2.58 eV, ε₁ is negative for one polarisation and positive for another, and that is the widest of several such stretches. But to count as hyperbolic it has to be larger in size than ε₂ in both, and no such range is 0.05 eV wide. Within that stretch it comes nearest at 2.41 eV, where ε is −4.2 + 25i at 3° from a and 3.2 + 20i nearly perpendicular to the ab plane."]}, "run_times": {"this_property": ["r²SCAN single point with independent-particle optics (6 atoms, 360 k-points, 91 bands, k·p interpolation between the k-points): 85 s on 4 vCPUs (AMD EPYC)."]}}